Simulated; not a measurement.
{"formula": "TiAuAl2", "space_group": "P4/mmm", "property": "relaxed structure and formation energy", "method": {"name": "r²SCAN", "program": "our DFT code", "known_error": "On alloys and other crystals with few anions or none in our tests, it missed measured formation enthalpies by 0.05 eV per atom and volumes by 1.5% on average. Its competing phases and elements may have used any of our builds. Put on one zero, their energies agreed within 0.13 meV per atom in nine of ten, but about one magnetic run in fifty ended in another state."}, "notes": ["A learned potential took the relaxation's first steps, and DFT finished it. No distortion of lower symmetry was looked for, except any that an order of spins or orbitals brings, so the crystal may be unstable against one.", "The values with spin–orbit coupling rest on a further run, with no atom moved. All the others leave it out. In our tests on six compounds, our DFT code and VASP differed by 0.01 eV per atom on average in the coupling's effect on the formation energy.", "The hull is built from a list of measured and predicted phases of these elements, in the same method. Most of those were relaxed by a learned potential and then loosely by DFT, which in a few left the potential's cell as it was.", "In our tests the cohesive energies of 22 transition metals missed by 0.4 eV per atom on average, and a compound carries its elements' errors in proportion.", "The states at the Fermi level are averaged over about 0.1 eV.", "The formation energy is relative to ω-Ti (lower in r²SCAN than its usual form), fcc Au and fcc Al.", "Our list of phases has no other structure of this formula, so none was compared."], "values": {"formation_energy_eV_per_atom": -0.538, "energy_above_hull_meV_per_atom": 0, "cohesive_energy_eV_per_atom": 4.36, "band_gap_eV": 0.0, "states_at_fermi_level_per_eV_per_atom": 0.44, "unenhanced_sommerfeld_coefficient_mJ_per_K2_per_mol_of_atoms": 1.03, "density_g_per_cm3": 7.89, "volume_Å3_per_atom": 15.71, "magnetic_order": "none", "formation_energy_with_spin_orbit_eV_per_atom": -0.561, "band_gap_with_spin_orbit_eV": 0.0, "states_at_fermi_level_with_spin_orbit_per_eV_per_atom": 0.43, "dimensions_of_bonding": 3, "is_polar": false, "nearest_neighbours_Å": {"Au–Al": 2.79, "Ti–Al": 2.79}, "neighbours": {"Ti": "8 Al at 2.79 Å and 4 Au at 2.86 Å [cuboctahedron]", "Au": "8 Al at 2.79 Å and 4 Ti at 2.86 Å [cuboctahedron]", "Al": "4 Ti at 2.79 Å, 4 Au at 2.79 Å and 4 Al at 2.86 Å [cuboctahedron]"}, "shortest_distances_of_other_pairs_Å": {"Ti–Ti": 3.83, "Au–Au": 3.83}, "lowest_mixture_of_other_formulas": [{"formula": "TiAuAl", "space_group": "P6_3/mmc", "share_of_atoms": 0.5, "formation_energy_eV_per_atom": -0.555, "structure_is_from": "the Materials Project"}, {"formula": "AuAl2", "space_group": "Fm-3m", "share_of_atoms": 0.25, "formation_energy_eV_per_atom": -0.483, "structure_is_from": "the Materials Project"}, {"formula": "TiAl2", "space_group": "I4_1/amd", "share_of_atoms": 0.25, "formation_energy_eV_per_atom": -0.471, "structure_is_from": "the Materials Project"}], "energy_above_that_mixture_meV_per_atom": -22}, "structure": {"cell": {"a": 4.05, "c": 3.831}, "sites": [["Ti", "1a", 0, 0, 0], ["Au", "1c", 0.5, 0.5, 0], ["Al", "2e", 0, 0.5, 0.5]], "relaxed_in": "r²SCAN", "before_relaxation": {"source": "a calculated one from the Open Quantum Materials Database", "space_group": "P4/mmm", "cell": {"a": 4.086, "c": 3.835}, "sites": [["Ti", "1a", 0, 0, 0], ["Au", "1c", 0.5, 0.5, 0], ["Al", "2e", 0, 0.5, 0.5]]}}, "notes_on_the_results": {"notes": ["The relaxed crystal is itself among the listed phases, one from OQMD.", "No lower state came from starting with parallel or opposed spins."]}, "run_times": {"relaxation_and_ground_state": ["The learned potential PET-MAD, first guess at the structure, which DFT may not use (4 atoms): 9 s on 4 vCPUs (AMD EPYC).", "Our DFT code, r²SCAN single point, 13 runs: from 4 s (4 atoms, 128 k-points, spin-polarised) to 15 s (8 atoms, 250 k-points, spin-polarised, light settings) on 4 vCPUs, summing to 96 s.", "Our DFT code, r²SCAN relaxation (4 atoms, 588 k-points, 6 steps): 12 s on 4 vCPUs (AMD EPYC).", "Our DFT code, r²SCAN relaxation (4 atoms, 3,380 k-points, 4 steps): 15 s on 16 vCPUs (Intel Xeon).", "Our DFT code, r²SCAN single point with band energies (4 atoms, 686 k-points, bands at 307 k-points): 7 s on 4 vCPUs (AMD EPYC).", "Our DFT code, r²SCAN single point with density of states (4 atoms, 2,304 k-points): 11 s on 4 vCPUs (AMD EPYC).", "Our DFT code, r²SCAN+SOC single point with density of states (4 atoms, 2,304 k-points): 55 s on 4 vCPUs (Intel Xeon Platinum 8259CL).", "Together these used 17 vCPU-minutes."]}}